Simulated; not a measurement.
{"formula": "Ag5BiSe6", "space_group": "C2/m", "property": "plasma frequency and Fermi velocity", "method": {"name": "r²SCAN", "program": "The DFT code and BoltzTraP2 26.3.1", "known_error": "In our tests on 28 metals, its plasma frequencies missed the measured ones by 13% in the median and were mostly too high, most of all in the magnets Fe and FeSn, at 1.7 and 2.6 times the measured."}, "notes": ["BoltzTraP2 interpolated the bands from 1721 irreducible k-points. The sums over the Fermi surface are at 300 K, without spin–orbit coupling. The plasma frequency is Drude's, unscreened. All electrons are taken to have one mean free path λ, which isn't calculated. Correlations that make electrons heavier are left out."], "values": {"plasma_frequency_eV": 3.06, "rms_fermi_velocity_1e5_m_per_s": 4.4, "resistivity_times_mean_free_path_1e-16_ohm_m2": 24.7, "lowest_plasma_frequency_eV": 1.72, "highest_plasma_frequency_eV": 3.61, "resistivity_times_mean_free_path_along_best_axis_1e-16_ohm_m2": 18.5, "resistivity_times_mean_free_path_along_worst_axis_1e-16_ohm_m2": 59.5}, "structure": {"cell": {"a": 7.2, "b": 11.656, "c": 7.088, "beta": 113.4}, "sites": [["Ag", "2a", 0, 0, 0], ["Ag", "4g", 0, 0.3346, 0], ["Ag", "4h", 0, 0.1634, 0.5], ["Bi", "2d", 0, 0.5, 0.5], ["Se", "4i", 0.2829, 0, 0.768], ["Se", "8j", 0.1937, 0.1666, 0.2549]], "relaxed_in": "r²SCAN", "starting_structure": "a calculated one from the Alexandria database"}, "ground_state": {"method": "r²SCAN", "program": "dft", "energy_above_hull_meV_per_atom": 45, "magnetic_order": "none"}, "notes_on_the_results": {"notes": ["The plasma frequency is 3.61 eV along b, 3.49 at 11° from [101] and 1.72 at 10° from [10−1], with a root mean square of 3.06. On their own k-mesh, these sums have 0.42 states per eV and atom at the Fermi level.", "The resistivity times λ is 18.5 × 10⁻¹⁶ Ω m² along b, 19.7 at 11° from [101] and 59.5 at 10° from [10−1], with a harmonic mean of 24.7."]}, "run_times": {"this_property": ["r²SCAN single point with band energies, 8 runs (12 atoms, 180 k-points): from 23 s (bands at 84 k-points) to 1.9 min (bands at 320 k-points) on 16 vCPUs, summing to 8.0 min.", "BoltzTraP2, band interpolation and Boltzmann transport, 4 runs (12 atoms, 5 bands): from 3 s (84 irreducible k-points) to 15 s (1,721 irreducible k-points) on 4 vCPUs (AMD EPYC), summing to 27 s.", "Together these used 2.1 vCPU-hours."]}}